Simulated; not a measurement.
{"formula": "Ca12Al14O33", "space_group": "I-4", "property": "relaxed structure and ground state", "method": {"name": "PBE0", "program": "dft", "in_general": "The crystal is relaxed with density functional theory in a plane-wave PAW code, using PBE0, a hybrid functional with a quarter of exact exchange, with spin. DFT starts from a learned potential's guess (PET-MAD or PET-OMat) where that lies near the starting structure, and from the starting structure too where the guess goes far. A few collinear magnetic orders are tried wherever a moment survives, and the relaxation keeps the starting symmetry unless such an order lowers it. All this is at 0 K, for perfectly ordered crystals, without zero-point energy, spin–orbit coupling, a Hubbard U or long-range dispersion forces. Here r²SCAN relaxes each crystal first and searches its magnetic orders. PBE0 then relaxes it again on a coarser k-mesh, and its energy is corrected to the usual mesh by the change that r²SCAN shows between the two. In HSE06, where we tested it, that leaves an error of about 2 meV per atom in an insulator, and up to 20 in a metal. Where both functionals give a crystal no moments and a gap of over 0.15 eV, and r²SCAN shows that the coarser mesh displaces its structure, that is corrected in the same way.", "caveats": ["PBE0 is meant for wide gaps. In our tests, those that it put under 5 eV were 0.5 eV too wide on average, though ZnO's and AgCl's were a little too narrow.", "The real crystal has an extra oxide ion in a sixth of its cages, at random. This is an ordered model of it."]}, "values": {"volume_Å3_per_atom": 14.55, "density_g_per_cm3": 2.68, "formation_energy_eV_per_atom": -3.16, "band_gap_eV": 3.97, "least_direct_gap_eV": 3.97, "magnetic_order": "none"}, "structure": {"cell": {"a": 12.007, "c": 11.907}, "sites": [["Ca", "4e", 0, 0, 0.3223], ["Ca", "4f", 0, 0.5, 0.5142], ["Ca", "8g", 0.1115, 0.2468, 0.123], ["Ca", "8g", 0.1353, 0.7539, 0.6233], ["Al", "2a", 0, 0, 0], ["Al", "2c", 0, 0.5, 0.25], ["Al", "8g", 0.0166, 0.7693, 0.8568], ["Al", "8g", 0.0181, 0.7303, 0.3927], ["Al", "8g", 0.1259, 0.2504, 0.6256], ["O", "2b", 0, 0, 0.5], ["O", "8g", 0.0353, 0.1924, 0.7233], ["O", "8g", 0.0371, 0.308, 0.5251], ["O", "8g", 0.0577, 0.5972, 0.341], ["O", "8g", 0.0594, 0.8933, 0.9207], ["O", "8g", 0.0671, 0.3177, 0.9364], ["O", "8g", 0.0692, 0.1942, 0.3073], ["O", "8g", 0.1474, 0.7116, 0.8164], ["O", "8g", 0.1534, 0.7796, 0.4271]], "relaxed_in": "PBE0", "starting_structure": "a calculated one from the Alexandria database", "before_relaxation": {"space_group": "I-4", "cell": {"a": 12.117, "c": 12.015}, "sites": [["Ca", "4e", 0, 0, 0.3227], ["Ca", "4f", 0, 0.5, 0.5141], ["Ca", "8g", 0.1116, 0.2468, 0.1232], ["Ca", "8g", 0.1354, 0.7535, 0.6234], ["Al", "2a", 0, 0, 0], ["Al", "2c", 0, 0.5, 0.25], ["Al", "8g", 0.0167, 0.7694, 0.857], ["Al", "8g", 0.0179, 0.7304, 0.3927], ["Al", "8g", 0.1258, 0.2504, 0.6257], ["O", "2b", 0, 0, 0.5], ["O", "8g", 0.0352, 0.1921, 0.7234], ["O", "8g", 0.037, 0.3082, 0.5253], ["O", "8g", 0.0578, 0.5972, 0.3412], ["O", "8g", 0.0599, 0.8933, 0.9209], ["O", "8g", 0.0672, 0.3179, 0.9366], ["O", "8g", 0.0697, 0.1941, 0.3074], ["O", "8g", 0.1475, 0.7116, 0.8161], ["O", "8g", 0.1533, 0.7797, 0.4272]]}}, "notes_on_the_results": {"notes": ["Relaxed Ca₁₂Al₁₄O₃₃: space group I-4, 59 atoms in the primitive cell, 14.55 Å³ per atom, 2.68 g/cm³", "Neighbours: Ca1 has 5 O (1 at 2.12, 2 at 2.41 and 2 at 2.48 Å) [distorted CaO₅ square pyramid; 2 more O at 3.24 Å]. Ca2, Ca3 and Ca4 have 6 O at 2.31 to 2.54 Å [distorted CaO₆ trigonal prism]. Al1, Al2, Al3, Al4 and Al5 have 4 O at 1.72 to 1.78 Å [AlO₄ tetrahedron, angles 98 to 121°]. O1 has 2 Ca at 2.12 Å (180° apart). O2, O3, O4, O8 and O9 have 2 Al at 1.74 to 1.78 Å (136 to 138° apart) and 2 Ca at 2.35 to 2.54 Å. O5 has 2 Al at 1.74 and 1.75 Å (138° apart) and 1 Ca at 2.31 Å. O6 and O7 have 1 Al at 1.72 to 1.73 Å and 3 Ca at 2.34 to 2.48 Å. The shortest Ca–Al distance is 3.10 Å, Al–Al 3.25 Å and Ca–Ca 3.43 Å.", "Formation energy: −3.160 eV per atom, from fcc Ca (space group Fm-3m), fcc Al (space group Fm-3m) and O₂ molecules.", "Magnetism: no moments.", "r²SCAN had relaxed the crystal to 14.53 Å³ per atom.", "Band gap (PBE0): 3.97 eV, direct, at Γ. On this structure r²SCAN's gap is 2.32 eV, and direct. PBE0 is meant for wide gaps. In our tests, those that it put under 5 eV were 0.5 eV too wide on average, though ZnO's and AgCl's were a little too narrow."]}, "run_times": {"this_calculation": ["The learned potential PET-MAD, first guess at the structure, which DFT may not use (59 atoms): 22 s on 4 vCPUs (AMD EPYC).", "r²SCAN single point, 3 runs (59 atoms): from 15 s to 24 s (both of those: 45 k-points) on 16 vCPUs (AMD EPYC), summing to 62 s.", "r²SCAN single point (59 atoms, 2×2×2 k-mesh): 19 s on 4 vCPUs (AMD EPYC).", "r²SCAN relaxation (59 atoms, 16 k-points, 5 steps): 20 s on 16 vCPUs (AMD EPYC).", "PBE0 relaxation (59 atoms, 2×2×2 k-mesh, 4 steps): 42 s on 32 vCPUs (AMD EPYC).", "r²SCAN single point with band energies, 2 runs (59 atoms, 16 k-points): 25 s (bands at 3 k-points) and 39 s (bands at 14 k-points) on 16 vCPUs (AMD EPYC).", "PBE0 single point (59 atoms, 16 k-points): 1.8 min on 32 vCPUs (Intel Xeon).", "Together these used 2.0 vCPU-hours."]}}